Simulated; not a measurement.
{"formula": "SrCa3Sn2", "space_group": "Pmc2_1", "property": "Seebeck coefficient against doping and temperature", "of": {"carriers": "holes"}, "method": {"name": "Boltzmann equation at a constant relaxation time, on HSE06's bands with spin–orbit coupling, as our own script fitted them to its levels and r²SCAN's", "program": "The DFT code and BoltzTraP2 26.3.1", "known_error": "In our tests on 16 doped crystals with gaps under 1 eV in r²SCAN, it missed 66 measured coefficients by 20 μV/K in the median, and nine in ten by under 70. Our checks add no k-points between the lines that a note describes, so a value can occasionally be off by several times what they show, above all where many bands cross near an edge, as in a supercell."}, "notes": ["The undoped values hang on the gap, and the coefficient above all on the assumption that electrons and holes have the same relaxation time. At 300 K they hold only for a perfect crystal, since a real one's defects can outnumber so few carriers.", "Each mass is that of one parabolic band with as many holes and the same conductivity or Seebeck coefficient. Those are of the holes alone, and count the undoped crystal's own among them.", "The values without an axis are for grains of all orientations side by side.", "While one sign of carrier conducts, the coefficient depends on how the relaxation time changes with energy, and not on its length. The second set of values has scattering in proportion to the density of states, which in doped crystals missed measurements by more, nearly always falling short, and sometimes had the wrong sign.", "The highest power factor is sought among the dopings of 10¹⁷ to 10²¹ per cm³ that give the coefficient the carriers' own sign, and leave the Fermi level within 0.5 eV of the gap.", "Doping only moves the Fermi level in the static crystal's bands, which is crude at 10²¹ per cm³. Phonon drag and polarons are left out, and whether the crystal can be so doped or so heated isn't calculated."], "caution": "Some of these results are doubtful; see the notes after them.", "structure": {"cell": {"a": 5.112, "b": 9.569, "c": 8.234}, "sites": [["Sr", "2a", 0, 0.0662, 0], ["Ca", "2a", 0, 0.3252, 0.3697], ["Ca", "2b", 0.5, 0.1828, 0.6722], ["Ca", "2b", 0.5, 0.4293, 0.0441], ["Sn", "2a", 0, 0.3606, 0.7614], ["Sn", "2b", 0.5, 0.144, 0.2793]], "relaxed_in": "r²SCAN", "starting_structure": "a calculated one from the Alexandria database"}, "values": {"net_doping_per_cm3": [1e+18, 1e+19, 1e+20, 1e+21], "seebeck_coefficient_microvolt_per_K": {"300 K": [427, 235, 81, 14], "600 K": [479, 326, 149, 42], "900 K": [-29, 310, 203, 75]}, "seebeck_coefficient_with_scattering_by_density_of_states_microvolt_per_K": {"300 K": [368, 180, 34, -22], "600 K": [411, 262, 84, -29], "900 K": [11, 255, 129, -16]}, "seebeck_coefficient_by_axis_microvolt_per_K": {"a": {"300 K": [444, 254, 102, 39], "600 K": [345, 364, 192, 91], "900 K": [-338, 181, 264, 144]}, "b": {"300 K": [437, 246, 94, 15], "600 K": [454, 337, 156, 49], "900 K": [-214, 251, 206, 81]}, "c": {"300 K": [424, 232, 76, 6], "600 K": [504, 320, 141, 22], "900 K": [254, 351, 190, 46]}}, "conductivity_over_relaxation_time_1e18_per_ohm_m_s": {"300 K": [0.07, 0.68, 5.4, 21], "600 K": [0.057, 0.53, 4.5, 19], "900 K": [0.23, 0.44, 3.4, 17]}, "conductivity_over_relaxation_time_by_axis_1e18_per_ohm_m_s": {"a": {"300 K": [0.017, 0.17, 1.7, 14], "600 K": [0.02, 0.16, 1.6, 14], "900 K": [0.23, 0.21, 1.5, 13]}, "b": {"300 K": [0.023, 0.23, 2.1, 6.5], "600 K": [0.021, 0.19, 1.7, 7.1], "900 K": [0.13, 0.18, 1.3, 6.7]}, "c": {"300 K": [0.17, 1.6, 12, 41], "600 K": [0.13, 1.2, 10, 37], "900 K": [0.33, 0.93, 7.5, 32]}}, "undoped_seebeck_coefficient_microvolt_per_K": {"300 K": -199, "600 K": -119, "900 K": -120}, "undoped_seebeck_coefficient_with_scattering_by_density_of_states_microvolt_per_K": {"300 K": -486, "600 K": -140, "900 K": -59}, "undoped_seebeck_coefficient_by_axis_microvolt_per_K": {"a": {"300 K": -961, "600 K": -532, "900 K": -385}, "b": {"300 K": -435, "600 K": -335, "900 K": -291}, "c": {"300 K": 710, "600 K": 341, "900 K": 190}}, "undoped_conductivity_over_relaxation_time_1e18_per_ohm_m_s": {"300 K": 2.7e-05, "600 K": 0.02, "900 K": 0.23}, "undoped_conductivity_over_relaxation_time_by_axis_1e18_per_ohm_m_s": {"a": {"300 K": 3.6e-05, "600 K": 0.023, "900 K": 0.26}, "b": {"300 K": 1.1e-05, "600 K": 0.011, "900 K": 0.14}, "c": {"300 K": 3.3e-05, "600 K": 0.025, "900 K": 0.3}}, "undoped_carriers_of_each_sign_per_cm3": {"300 K": 160000000000000.0, "600 K": 1.5e+17, "900 K": 2.4e+18}, "fermi_level_below_the_valence_band_top_eV": {"300 K": [-0.06, 0.0, 0.11, 0.35], "600 K": [-0.19, -0.07, 0.08, 0.33], "900 K": [-0.27, -0.17, 0.02, 0.29]}, "conductivity_mass_in_electron_masses": {"300 K": [0.4, 0.41, 0.52, 1.4], "600 K": [0.53, 0.54, 0.63, 1.5], "900 K": [0.72, 0.73, 0.82, 1.6]}, "seebeck_mass_in_electron_masses": {"300 K": [0.6, 0.6, 0.61, 0.47], "600 K": [0.63, 0.63, 0.65, 0.7], "900 K": [0.69, 0.69, 0.71, 0.86]}, "highest_power_factor_over_relaxation_time_1e10_W_per_m_K2_s": {"300 K": 4.5, "600 K": 9.9, "900 K": 15}, "doping_at_that_power_factor_per_cm3": {"300 K": 3e+19, "600 K": 9e+19, "900 K": 2e+20}, "seebeck_coefficient_at_that_power_factor_microvolt_per_K": {"300 K": 150, "600 K": 159, "900 K": 165}, "gap_of_these_bands_eV": 0.57}, "ground_state": {"method": "r²SCAN", "program": "dft", "energy_above_hull_meV_per_atom": 6, "magnetic_order": "none"}, "notes_on_the_results": {"notes": ["The bands are r²SCAN's, corrected by a fit to HSE06's own levels at 36 k-points. Near the edges the fit misses a point that is left out of it by about 5 meV, on average.", "The bands have a gap of 0.57 eV, against a gap of 0.48 eV in r²SCAN with spin–orbit coupling. HSE06 was made self-consistent on a thin k-mesh, which can widen a narrow gap by about 0.05 eV.", "Within 0.3 eV of their top, the valence bands have maxima at Γ (one valley).", "The sums count the calculated bands' states within 1.2 eV of the band edges, with BoltzTraP2's limit on the Fermi function's argument (fd._FD_XMAX) set to 60. For the second set, our script finds the mean squared velocity at each energy in bins of 0.005 meV, on up to eight randomly shifted k-meshes.", "BoltzTraP2 interpolated the bands from 749 k-points that symmetry leaves distinct, and misses further points near the edges by about 1 meV. The crystal's lattice planes lie up to 9.6 Å apart, so each k-point near a band edge was put on a line of 12 across the zone, at right angles to those planes. As a check, the sums were repeated with lines of half as many, and with a Fourier series that is smoother from one line to the next, each time with other random shifts. That changes the given tables of Seebeck coefficients and conductivities by 2% or less, with a coefficient's size taken as at least 86 μV/K and at most 500.", "The undoped crystal's own electrons and holes change the coefficient by 10 μV/K or more up to 10¹⁸ per cm³ at 600 K and up to 10¹⁹ at 900 K, and the second set's often at heavier doping and lower temperature too. Those values, of which some even have their sign reversed, hang on the gap, and on giving electrons and holes the same relaxation time.", "The remaining notes are on the crystal's structure and ground state.", "At its size, the gap in r²SCAN is typically 20 to 40% too narrow, by our tests, and can be under half the real one."]}, "run_times": {"this_property": ["r²SCAN+SOC single point with band energies, 8 runs (12 atoms, 54 k-points): from 28 s (bands at 6 k-points) to 91 s (bands at 92 k-points) on 16 vCPUs (AMD EPYC), summing to 6.3 min.", "Gaussian-process model of a hybrid's correction to the bands, 3 runs: 2 to 4 s each on 4 vCPUs (AMD EPYC), summing to 9 s.", "HSE06+SOC single point with band energies, 2 runs (12 atoms, 8 k-points, light settings): 4.2 min (bands at 12 k-points) and 4.2 min (bands at 18 k-points) on 16 vCPUs (AMD EPYC).", "r²SCAN+SOC single point with band energies, 5 runs (12 atoms, 54 k-points): from 2.3 min (bands at 100 k-points) to 6.9 min (bands at 99 k-points) on 16 vCPUs (Intel Xeon), summing to 22 min.", "BoltzTraP2, band interpolation and Boltzmann transport, 3 runs (12 atoms, 32 bands): from 48 s to 57 s (both of those: 749 irreducible k-points) on 4 vCPUs (AMD EPYC), summing to 2.6 min.", "BoltzTraP2, band interpolation and search for valleys (12 atoms, 32 bands, 257 irreducible k-points): 11 s on 4 vCPUs (AMD EPYC).", "Together these used 9.9 vCPU-hours."]}}